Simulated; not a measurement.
{"material": "amorphous In₇₁W₁₆Mg₁₃ oxide", "nominal_atomic_percent": {"In": 26.54, "Mg": 4.86, "O": 62.62, "W": 5.98}, "how_its_cells_were_made": "The learned potential PET-MAD-S 1.6 cooled 6 melts of about 100 atoms (starting temperature 3000 to 3500 K) at 67 to 230 K/ps, with its pressure corrected to DFT's, to 45% of their starting temperature, and then to 300 K in a few ps. VASP, in r²SCAN+rVV10 without spin, then relaxed each glass's atoms and volume at 0 K. Springs kept the hot anions from pairing. So fast a quench leaves more disorder than a real glass has, and the composition may really crystallise or unmix.", "cell": "Number 5 of 6. One cell's values scatter about the glass's.", "atoms_in_the_cell": {"In": 26, "Mg": 4, "O": 61, "W": 6}, "structure": {"method": "A learned potential's quench, last relaxed in r²SCAN+rVV10 by our DFT code.", "cubic_cell_side_angstrom": 10.788, "positions_angstrom": {"In": [[0.84, 3.27, 6.05], [5.0, 10.27, 7.59], [2.61, 0.55, 10.4], [8.9, 3.0, 4.6], [5.04, 6.45, 7.8], [3.58, 2.02, 4.57], [6.23, 2.92, 6.88], [2.7, 5.32, 4.26], [3.57, 4.67, 0.26], [9.99, 10.72, 4.53], [1.79, 0.18, 7.37], [5.91, 6.62, 1.06], [10.16, 8.48, 6.82], [8.87, 6.59, 9.57], [4.56, 10.0, 1.79], [0.85, 9.71, 1.84], [0.99, 3.2, 10.04], [6.29, 0.5, 3.98], [8.97, 1.34, 1.61], [8.25, 8.81, 1.95], [9.03, 3.03, 8.93], [10.3, 6.6, 3.96], [8.78, 5.37, 6.67], [3.49, 8.22, 9.89], [0.87, 2.73, 2.29], [1.38, 5.76, 8.06]], "Mg": [[6.76, 8.9, 9.86], [3.43, 2.99, 8.02], [8.88, 4.46, 1.22], [6.38, 4.53, 9.4]], "O": [[8.28, 3.32, 6.68], [3.49, 7.25, 4.85], [0.88, 7.49, 5.53], [2.53, 4.35, 9.24], [5.11, 5.92, 10.06], [10.78, 3.84, 8.06], [5.16, 8.48, 0.46], [0.07, 0.69, 2.61], [8.24, 4.69, 10.19], [3.18, 10.05, 8.82], [7.03, 5.03, 1.94], [7.25, 1.76, 0.48], [10.38, 1.78, 5.45], [2.98, 7.09, 8.17], [7.01, 2.7, 8.83], [4.83, 1.53, 8.21], [2.11, 4.9, 6.27], [4.21, 0.42, 3.43], [0.46, 10.76, 10.67], [0.34, 9.54, 8.39], [4.98, 4.36, 7.64], [10.13, 4.75, 5.09], [0.74, 9.96, 5.81], [0.06, 5.8, 10.23], [8.76, 7.07, 5.41], [7.36, 5.97, 8.11], [5.5, 1.69, 5.47], [0.22, 8.09, 0.71], [9.34, 0.85, 8.73], [8.76, 8.76, 9.09], [6.99, 7.8, 3.48], [7.69, 7.55, 0.38], [6.62, 10.13, 2.28], [2.56, 1.94, 6.37], [8.6, 9.48, 5.81], [1.92, 3.27, 3.97], [1.47, 4.51, 1.16], [10.2, 6.63, 7.79], [2.55, 6.73, 0.41], [9.9, 5.99, 1.96], [8.29, 1.05, 3.74], [8.86, 10.26, 0.5], [7.13, 4.3, 4.51], [5.96, 2.52, 2.69], [9.94, 8.86, 3.2], [2.19, 2.17, 0.8], [6.09, 9.68, 5.54], [2.14, 9.3, 3.52], [5.01, 3.2, 10.36], [9.94, 2.69, 0.08], [4.53, 5.3, 2.14], [5.44, 8.4, 8.45], [6.51, 10.76, 9.26], [1.85, 1.7, 8.81], [6.12, 7.03, 5.98], [9.55, 3.18, 2.59], [2.71, 9.61, 0.86], [4.43, 4.12, 4.37], [3.29, 9.73, 6.18], [4.65, 0.7, 0.28], [1.42, 6.44, 2.97]], "W": [[2.33, 8.59, 5.12], [5.94, 1.57, 10.07], [9.86, 10.22, 9.62], [0.82, 6.38, 1.03], [5.9, 4.18, 3.18], [7.16, 8.2, 5.21]]}}, "density": {"method": "The volume that VASP's r²SCAN+rVV10 gave after the learned potential's quench.", "known_error": "It was 4% from the measured density (root mean square) in 45 oxide glasses and dense films.", "g_per_cm3": 6.83}, "thermal_conductivity": {"method": "Calculated by the harmonic theory of Allen and Feldman, in r²SCAN+rVV10 without spin, by our plane-wave PAW DFT code. That relaxed the cell's atoms again at its volume, to 0.003 eV/Å, and found its force constants by perturbation theory, at 500 eV and Γ. They were interpolated to 4×4×4 wavevectors, with the long-ranged forces of the Born charges. A mode's diffusivity sums its couplings to the others by the heat flux, and we gave that sum's delta function a Gaussian's standard deviation of 1.1 meV, which is four spacings of the lower half of the modes. The modes have Bose–Einstein statistics, and the structure is frozen at every temperature. Anharmonicity, the long free paths of sound waves, any electrons' heat and a film's interfaces are left out.", "known_error": "It usually reads low, and it failed its check on films. For about 55 bulk oxide glasses at room temperature, it gave a median 0.8 of the measured value, and 0.65 to 1.1 for eight in ten. About a quarter of those were measured as diffusivities, which we multiplied by our own heat capacities. For 19 oxide and nitride films the median was 0.8 too, but that range was 0.5 to 1.6, and it predicted the changes between one laboratory's films no better than assuming none. In–Zn and In–Ga–Zn oxides read 0.45 to 0.75, and no oxide of Hf or Zr could be checked. Other temperatures are nearly unchecked, and the cold values can be much lower still, as Si₃N₄'s was at 100 K.", "at_300_k_w_per_m_k": 0.75, "along_x_y_and_z_at_300_k_w_per_m_k": [0.73, 0.802, 0.717], "by_temperature_w_per_m_k": {"100 K": 0.405, "150 K": 0.542, "200 K": 0.638, "250 K": 0.704, "300 K": 0.75, "400 K": 0.805, "500 K": 0.836, "600 K": 0.854}}, "dielectric_response": {"method": "Perturbation theory in r²SCAN+rVV10 by our DFT code, on a shifted 2×2×2 mesh, with the ions' part from the harmonic modes at Γ. One soft mode can dominate that part in a cell.", "known_error": "These weren't themselves checked against measurements. In 356 oxide cells both constants were a median 2% above those of a method in VASP, whose static constant erred by about 25% against measured oxides. That one was 1.6 to 1.8 times too high for five of nine films with much La or Zr, and only 0.4 to 0.6 of the four highest measured constants, those of Nb₂O₅, SrTa₂O₆, LaLuO₃ and a bismuth borate.", "electronic_dielectric_constant": 4.33, "static_dielectric_constant": 15.7, "mean_born_charges_e": {"In": 3.41, "Mg": 2.15, "O": -2.15, "W": 5.69}}, "notes_on_the_results": {"remarks": ["2 of the 6 melts showed Bragg peaks at first, and ended amorphous only when cooled again, faster."]}, "run_times": ["r²SCAN+rVV10 relaxation, perturbation theory with a field and Allen–Feldman sums in our DFT code (97 atoms): 564 s on 16 vCPUs (AMD EPYC)."]}